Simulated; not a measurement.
{"formula": "Ti4Nb3", "space_group": "I4/mmm", "property": "a calculation that gave no result", "of": {"calculation": "magnetocrystalline anisotropy", "settings": {"functional": "r2SCAN", "self-consistent": false}}, "method": {"name": "magnetocrystalline anisotropy, for the crystal as relaxed in r²SCAN", "program": "dft"}, "notes": ["The remaining notes are on the crystal's structure and ground state.", "r²SCAN can give a metal moments that are too large, or that the real one lacks, and can choose the wrong order."], "caution": "The crystal's structure or ground state is in some doubt; see the notes after the results.", "structure": {"cell": {"a": 3.291, "c": 22.861}, "sites": [["Ti", "4e", 0, 0, 0.1444], ["Ti", "4e", 0, 0, 0.4311], ["Nb", "2a", 0, 0, 0], ["Nb", "4e", 0, 0, 0.2838]], "relaxed_in": "r²SCAN", "starting_structure": "a calculated one from the Alexandria database"}, "ground_state": {"method": "r²SCAN", "program": "dft", "energy_above_hull_meV_per_atom": 48, "magnetic_order": "antiferromagnetic"}, "notes_on_the_results": {"notes": ["The anisotropy is not settled, since the spins' response to spin–orbit coupling could not be solved.", "The remaining notes are on the crystal's structure and ground state.", "In its magnetic order, a distortion strains the crystal by up to 0.2%, which is averaged out in the structure that is given."]}, "run_times": {"this_calculation": ["r²SCAN single point with force-theorem magnetic anisotropy, stopped by an error (14 atoms, 160 k-points, spin-polarised): 99 s on 16 vCPUs (Intel Xeon)."]}}